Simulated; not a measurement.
{"formula": "LaZnGa3", "space_group": "I4mm", "property": "electric field gradients and quadrupole couplings", "method": {"name": "r²SCAN", "program": "dft", "known_error": "In our tests on 74 crystals, 83 quadrupole couplings of various elements lay typically 10% from the measured ones, and within 25% four times in five, though small ones can be far off."}, "notes": ["The gradients are for atoms at rest. Vzz is the tensor's principal value of largest size. A coupling is the size of eQVzz/h, for the isotope's tabulated quadrupole moment Q (Stone, IAEA, INDC(NDS)-0833, 2021). A site's number counts its element's sites in the structure's order."], "caution": "Some of these results are doubtful; see the notes after them.", "values": {"sites": {"La": {"Vzz_1e21_V_per_m2": 4.55, "asymmetry": 0.0, "isotope": "139La", "quadrupole_coupling_size_MHz": 22.7, "highest_NQR_line_MHz": 4.86}, "Zn": {"Vzz_1e21_V_per_m2": -0.37, "asymmetry": 0.0, "isotope": "67Zn", "quadrupole_coupling_size_MHz": 1.09, "highest_NQR_line_MHz": 0.327}, "Ga1": {"Vzz_1e21_V_per_m2": -1.49, "asymmetry": 0.0, "Vzz_axis": "along c (towards a neighbouring Zn)", "isotope": "69Ga", "quadrupole_coupling_size_MHz": 6.15, "highest_NQR_line_MHz": 3.07}, "Ga2": {"Vzz_1e21_V_per_m2": -7.12, "asymmetry": 0.3, "Vzz_axis": "along c", "isotope": "69Ga", "quadrupole_coupling_size_MHz": 29.4, "highest_NQR_line_MHz": 14.9}}}, "structure": {"cell": {"a": 4.353, "c": 10.473}, "sites": [["La", "2a", 0, 0, 0], ["Zn", "2a", 0, 0, 0.3792], ["Ga", "2a", 0, 0, 0.6132], ["Ga", "4b", 0, 0.5, 0.252]], "relaxed_in": "r²SCAN", "starting_structure": "a calculated one from the Alexandria database"}, "ground_state": {"method": "r²SCAN", "program": "dft", "energy_above_hull_meV_per_atom": 0, "magnetic_order": "none"}, "notes_on_the_results": {"notes": ["By Löwdin's projections, Ga1's p orbital along the axis of Vzz holds 0.89 electrons, and the two across it 0.76 each on average; Ga2's p orbital along the axis of Vzz holds 0.91 electrons, and the two across it 0.72 each on average. These counts move charge from anions to cations, so they compare only between sites with like neighbours, and to about 0.03 electron. In our tests an imbalance of under 0.2 electron followed the gradient poorly.", "At La and Zn, a coarser mesh of k-points may change the gradient by up to a quarter, or by 0.04 × 10²¹ V/m² where it is small."]}, "run_times": {"this_property": ["r²SCAN single point with electric field gradients, 2 runs (5 atoms): 29 s (1,944 k-points) and 48 s (4,000 k-points) on 4 vCPUs (AMD EPYC).", "r²SCAN single point (5 atoms, 864 k-points): 21 s on 4 vCPUs (AMD EPYC).", "Together these used 6.5 vCPU-minutes."]}}